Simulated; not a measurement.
{"reaction": "MoCl4(OiPr) → MoCl4 + OiPr", "what": "Loss of OiPr from tetrachloro(isopropoxo)molybdenum as a radical, in the gas", "ligands": {"OiPr": "isopropoxo"}, "about": "Each species is calculated as one uncharged molecule in vacuum, in its lowest form found, whatever its form in a real solid, liquid or vapour. Molecules are chosen to fill series, and some have never been made.", "series": ["Loss of OiPr from MCl4(OiPr) as a radical, in the gas", "Loss of X from MoCl4X as a radical, in the gas", "Loss of OiPr from Mo(OiPr)ₙCl₅₋ₙ as a radical, in the gas"], "method": {"program": "The DFT code, in Gaussian basis sets, with all electrons and scalar relativity (X2C).", "structures": "Shapes, conformers and spins were searched with the learned potential OrbMol-v2. The lowest few of each spin were then relaxed in PBE0-D3(BJ), which also gave the harmonic vibrations. That used x2c-TZVPPall on C and H, and the energies' basis on other atoms.", "energies": "Single points on those structures, each with a search for lower electronic states, in x2c-TZVPPall (quadruple zeta from K on) with added diffuse functions, and with no counterpoise correction. Open shells are unrestricted, and so is a singlet where that lowers it. Each species has the spin that is lowest in ωB97M-V, which is the main method. ωB97M(2) is a double hybrid. Its second-order term can fail badly for a partly filled d shell, above all in the first row.", "CCSD(T)": "On restricted Hartree–Fock orbitals, in x2c-TZVPPall, plus MP2's change on going to x2c-QZVPPall with added diffuse functions. Hf to Hg instead have cc-pwCVTZ-PP and cc-pwCVQZ-PP, with core potentials. The valence is correlated, with any shells just under it, and the rest is frozen. It isn't extrapolated to a complete basis.", "thermal_terms": "An ideal gas at 1 bar, of rigid rotors with PBE0-D3(BJ)'s unscaled harmonic vibrations. The entropy of modes under about 100 cm⁻¹ is damped by Grimme's formula. Only one conformer counts, so entropies and free energies of floppy molecules are rough. All the methods share these terms, and the spin–orbit shift.", "charges_and_bond_orders": "Intrinsic charges and spin populations come from the DFT code's own form of intrinsic atomic orbitals, and bond orders are Wiberg–Mayer indices in similar orbitals.", "spin_orbit_coupling": "Its shift is that of self-consistent two-component PBE0, in a triple-zeta basis with spin–orbit core potentials on heavy atoms. A light degenerate radical has its first-order lowering instead, and a free F, Cl or Br atom has its hydride's shift plus that lowering (an atom's from the DFT code's built-in PBE atom)."}, "check_against_measurements": "This reaction counts as unchecked, as the check had too few cases like it. On 30 measured transition metals' bond enthalpies (nearly all to F, Cl or methyl, and none of them to Zr or Hf), ωB97M-V is off by a mean of 18 kJ/mol (4.8%), and passes the marks that were set beforehand.", "check_of_the_search": "Of 139 random reactions that were searched again, with 2.5 times the effort and other random starts, 0 of 263 species and 2 of 32 saddles came out over 4 kJ/mol lower. The largest fall in a barrier was 41 kJ/mol (13%). The reaction enthalpies moved by a mean of 0.1 kJ/mol (0.04%). That leaves out 1 whose repeat hadn't ended.", "doubts": ["Some of these results are doubtful; see the notes after them."], "products_less_reactants": {"enthalpy_at_298_K_kJ_per_mol": {"ωB97M-V": 225.8, "PBE0-D3(BJ)": 226.2, "r²SCAN-D4": 240.6, "ωB97M(2)": 256.4, "CCSD(T)": 251.0}, "agreement": "The 5 values agree on its sign. They span 31 kJ/mol, or 14% of ωB97M-V's.", "its_parts_kJ_per_mol": {"ωB97M-V electronic energy": 236.2, "spin–orbit shift": 0.0, "PBE0-D3(BJ) zero-point energy": -11.1, "heating to 298 K": 0.7}, "PBE0-D3(BJ)_entropy_at_298_K_J_per_mol_K": 173, "ωB97M-V_Gibbs_energy_at_1_bar_kJ_per_mol": {"298 K": 174, "500 K": 138, "700 K": 102}, "D3(BJ)_dispersion's_part_of_PBE0's_value_kJ_per_mol": 18.8}, "the_broken_bond_in_PBE0-D3(BJ)": {"ligand": "OiPr", "distances_Å": {"Mo–O": 1.767}, "bond_order": 1.23, "relaxed_force_constant_N_per_m": 472, "ligand's_intrinsic_charge_e": -0.05, "ligand's_Bader_charge_e": -0.29, "electronic_energy_to_part_the_unrelaxed_fragments_kJ_per_mol": 401, "their_relaxation_afterwards_kJ_per_mol": {"the rest": -154, "the ligand": -11}}, "ceilings_on_the_rate": {"method": "A rough ceiling, as no path was searched: the equilibrium constant, times the rate at which the two products would rejoin if every collision of hard spheres 5 Å across did so, and at most kT/h. A barrier to rejoining, a change of spin or the need to line up makes the real rate lower, perhaps by powers of ten. It's the forward rate alone, in the high-pressure limit, so a small molecule at a reactor's pressure can be far slower, and a surface far faster. The rates aren't checked against measurements, and an error of 10 kJ/mol changes one 8-fold at 300 °C. The methods share their entropies, whose error can be tenfold too, and isn't in the spread.", "200 °C": {"log10_of_the_rate_per_s": {"ωB97M-V": -6.0, "PBE0-D3(BJ)": -6.1, "r²SCAN-D4": -7.7, "ωB97M(2)": -9.4, "CCSD(T)": -8.8}, "spread_across_methods_in_powers_of_ten": 3.4, "in_ωB97M-V": {"set_by": "the products' parting", "ΔH_kJ_per_mol": 224, "log10_of_the_prefactor_of_exp(−ΔH/RT)_per_s": 18.7}}, "300 °C": {"log10_of_the_rate_per_s": {"ωB97M-V": -1.7, "PBE0-D3(BJ)": -1.7, "r²SCAN-D4": -3.0, "ωB97M(2)": -4.5, "CCSD(T)": -4.0}, "spread_across_methods_in_powers_of_ten": 2.8, "in_ωB97M-V": {"set_by": "the products' parting", "ΔH_kJ_per_mol": 223, "log10_of_the_prefactor_of_exp(−ΔH/RT)_per_s": 18.6}}, "400 °C": {"log10_of_the_rate_per_s": {"ωB97M-V": 1.4, "PBE0-D3(BJ)": 1.3, "r²SCAN-D4": 0.2, "ωB97M(2)": -1.0, "CCSD(T)": -0.6}, "spread_across_methods_in_powers_of_ten": 2.4, "in_ωB97M-V": {"set_by": "the products' parting", "ΔH_kJ_per_mol": 221, "log10_of_the_prefactor_of_exp(−ΔH/RT)_per_s": 18.5}}}, "species": [{"species": "MoCl4(OiPr)", "name": "tetrachloro(isopropoxo)molybdenum", "formula": "C3H7Cl4MoO", "spin": "doublet", "⟨S²⟩_in_ωB97M-V": 0.756, "starts_relaxed": {"by the learned potential": 32, "by DFT, until clearly higher": 2}, "in_PBE0-D3(BJ)": {"bonds_to_the_centre": [{"ligand": "Cl", "count": 1, "distances_Å": {"Mo–Cl": 2.304}, "bond_order": 0.83, "relaxed_force_constant_N_per_m": 206, "ligand's_intrinsic_charge_e": -0.36}, {"ligand": "Cl", "count": 2, "distances_Å": {"Mo–Cl": 2.252}, "bond_order": 0.94, "relaxed_force_constant_N_per_m": 235, "ligand's_intrinsic_charge_e": -0.29}, {"ligand": "Cl", "count": 1, "distances_Å": {"Mo–Cl": 2.324}, "bond_order": 0.78, "relaxed_force_constant_N_per_m": 182, "ligand's_intrinsic_charge_e": -0.38}, {"ligand": "OiPr", "count": 1, "distances_Å": {"Mo–O": 1.767}, "bond_order": 1.23, "relaxed_force_constant_N_per_m": 472, "ligand's_intrinsic_charge_e": -0.05}], "angles_degrees": {"Cl–Mo–Cl": [88, 89, 122, 174], "Cl–Mo–O": [90, 96, 118, 120]}, "centre's_charge_e": {"intrinsic": 1.36, "Bader": 2.23}, "centre's_intrinsic_spin_population": 0.88, "dipole_moment_D": 5.16, "highest_filled_level_eV": -7.25, "orbital_gap_eV": 2.86, "zero_point_energy_kJ_per_mol": 272.1, "entropy_at_298_K_J_per_mol_K": 499, "strongest_harmonic_infrared_bands_[cm⁻¹,km/mol]": [[387, 211], [434, 111], [994, 564], [1107, 74], [3149, 28]], "atoms_Å": "Mo 0.000 0.000 0.000; Cl -1.332 -1.863 0.247; Cl -1.842 1.188 -0.521; Cl 0.695 -0.268 2.125; Cl 1.199 1.989 -0.086; C 2.767 -1.493 -2.666; C 1.881 -0.306 -2.382; C 1.032 0.135 -3.547; O 1.010 -0.665 -1.287; H 3.319 -1.789 -1.775; H 2.176 -2.340 -3.016; H 3.484 -1.225 -3.443; H 2.461 0.537 -1.990; H 0.398 -0.683 -3.893; H 1.681 0.442 -4.369; H 0.405 0.983 -3.271"}}, {"species": "MoCl4", "name": "molybdenum tetrachloride", "formula": "Cl4Mo", "spin": "triplet", "⟨S²⟩_in_ωB97M-V": 2.01, "spins_tried": ["singlet", "triplet"], "electronic_energies_of_other_low_spins_over_this_one_kJ_per_mol": {"broken-symmetry singlet (a mixture of spins, with ⟨S²⟩ = 1.00 in ωB97M-V)": {"ωB97M-V": 30.9, "PBE0-D3(BJ)": 34.4, "r²SCAN-D4": 39.8, "ωB97M(2)": 31.2}}, "starts_relaxed": {"by the learned potential": 22, "by DFT, until clearly higher": 10}, "in_PBE0-D3(BJ)": {"bonds_to_the_centre": [{"ligand": "Cl", "count": 4, "distances_Å": {"Mo–Cl": 2.228}, "bond_order": 1.01, "relaxed_force_constant_N_per_m": 279, "ligand's_intrinsic_charge_e": -0.28}], "angles_degrees": {"Cl–Mo–Cl": [109, 110]}, "centre's_charge_e": {"intrinsic": 1.14, "Bader": 1.87}, "centre's_intrinsic_spin_population": 1.71, "dipole_moment_D": 0.0, "highest_filled_level_eV": -7.31, "orbital_gap_eV": 3.83, "zero_point_energy_kJ_per_mol": 13.1, "entropy_at_298_K_J_per_mol_K": 372, "strongest_harmonic_infrared_bands_[cm⁻¹,km/mol]": [[439, 296]], "atoms_Å": "Mo 0.000 0.000 0.000; Cl -0.144 1.817 -1.281; Cl -1.178 0.308 1.866; Cl 2.133 -0.372 0.525; Cl -0.811 -1.754 -1.109"}}, {"species": "OiPr", "name": "isopropoxyl radical", "formula": "C3H7O", "smiles": "CC(C)[O]", "spin": "doublet", "⟨S²⟩_in_ωB97M-V": 0.754}], "notes_on_the_results": {"doubts": ["ωB97M-V's reaction energy is 25 kJ/mol below CCSD(T)'s 261 (both electronic), so the main value is unsure."]}, "run_times": ["search over shapes, conformers and spins, with the learned potential OrbMol-v2, 3 runs (5 to 16 atoms): 14 to 86 s each on 4 vCPUs (AMD EPYC, Intel Xeon).", "PBE0-D3(BJ) relaxations and vibrations, in the DFT code (16 atoms): 938 s on 8 vCPUs (AMD EPYC).", "single points in four functionals, with PBE0's charges and bond orders, in the DFT code (16 atoms): 292 s on 8 vCPUs (AMD EPYC).", "PBE0-D3(BJ) relaxations and vibrations, in the DFT code, 2 runs (5 to 11 atoms): 35 to 2,318 s each on 4 vCPUs (AMD EPYC).", "single points in four functionals, with PBE0's charges and bond orders, in the DFT code, 3 runs (5 to 11 atoms): 49 to 194 s each on 4 vCPUs (AMD EPYC).", "PBE0 single points without and with spin–orbit coupling, in the DFT code (16 atoms): 217 s on 8 vCPUs (AMD EPYC).", "CCSD(T) in a triple-zeta basis, and MP2 in a quadruple-zeta one, in the DFT code (16 atoms): 124 s on one H200.", "PBE0 single points without and with spin–orbit coupling, in the DFT code, 2 runs (5 to 11 atoms): 33 to 93 s each on 4 vCPUs (AMD EPYC).", "CCSD(T) in a triple-zeta basis, and MP2 in a quadruple-zeta one, in the DFT code, 2 runs (5 to 11 atoms): 95 to 303 s each on 8 vCPUs (AMD EPYC).", "PBE0-D3(BJ) single points of the two unrelaxed fragments, in the DFT code (5 atoms): 22 s on 4 vCPUs (AMD EPYC)."]}